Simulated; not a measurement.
{"formula": "Eu3Pt7B2", "space_group": "R-3m", "property": "magnetic ordering temperature, exchange couplings and magnons", "method": {"name": "r²SCAN+U (U = 5.4 eV on Eu) linear response, with a classical Monte Carlo", "program": "The DFT code and UppASD 6.0.2"}, "notes": ["The spins are turned slightly, with all the electrons free to relax, and the energy is mapped on E = −Σ J e·e over pairs of unit vectors, so a positive J favours parallel spins.", "The Curie–Weiss temperature is much rougher than an ordering temperature, and can have the wrong sign where couplings compete.", "A coupling's neighbours are the number of such pairs that an atom of its first site has, on average.", "An element's sites are numbered as they come in the structure.", "The values leave out spin–orbit coupling.", "The remaining notes are on the crystal's structure and ground state.", "r²SCAN puts Eu's filled 4f levels too high, which narrows the gap of a compound of divalent Eu or closes it, and its volume can be 5% too small.", "r²SCAN can choose the wrong magnetic order in a metal."], "values": {"curie_temperature_K": 77, "mean_field_temperature_K": 97, "curie_weiss_temperature_K": 97, "model_keeps_the_order": true, "magnon_bandwidth_meV": 12, "spin_wave_stiffness_meV_Å2": 30, "exchange_stiffness_pJ_per_m": 1.2, "mean_spins_with_what_they_induce_μB": {"Eu1": 7.04, "Eu2": 7.06}, "chief_couplings": [{"pair": "Eu1–Eu2", "distance_Å": 3.31, "neighbours": 2, "J_meV": 4.96}, {"pair": "Eu1–Eu2", "distance_Å": 6.46, "neighbours": 12, "J_meV": 0.66}, {"pair": "Eu2–Eu2", "distance_Å": 3.37, "neighbours": 3, "J_meV": 4.0}, {"pair": "Eu2–Eu2", "distance_Å": 5.55, "neighbours": 6, "J_meV": 0.22}, {"pair": "Eu2–Eu2", "distance_Å": 6.49, "neighbours": 3, "J_meV": 0.58}, {"pair": "Eu1–Eu1", "distance_Å": 5.55, "neighbours": 6, "J_meV": 1.01}]}, "structure": {"cell": {"a": 5.549, "c": 22.975}, "sites": [["Eu", "3a", 0, 0, 0], ["Eu", "6c", 0, 0, 0.1439], ["Pt", "3b", 0, 0, 0.5], ["Pt", "18h", 0.1655, 0.8345, 0.3988], ["B", "6c", 0, 0, 0.3311]], "relaxed_in": "r²SCAN", "starting_structure": "a measured one from the Crystallography Open Database"}, "ground_state": {"method": "r²SCAN", "program": "dft", "energy_above_hull_meV_per_atom": 0, "magnetic_order": "ferromagnetic"}, "notes_on_the_results": {"notes": ["Europium's couplings are weak, so they can be sensitive to the PAW data, to the U, and to the orbitals on which that acts, which here are orthogonalised pseudo-atomic ones.", "In this calculation it is a metal.", "All of one atom's couplings add up to: Eu1 +25.7, Eu2 +24.8 meV. The model fades them out between 12 and 24 Å, and each sum is of the faded ones, though the chief couplings are given whole.", "In the model this order is stable against every small turn, so no spiral, canting or other order lies lower.", "The magnons are from linear spin-wave theory without anisotropy. Their stiffness is the geometric mean of three principal values that run from 23 to 34 meV Å². The higher magnons would be broadened by the electrons' spin flips.", "The response is on a k-mesh of 500 points, with a smearing of 0.1 eV.", "A metal's distant couplings converge slowly. In our test on 142 metals of up to 16 atoms, by the force theorem, a k-mesh 1.5 times as fine, with the couplings faded out by 36 Å, changed the mean-field temperature by a median 1%. It changed those stiffnesses and magnon speeds that we would give as values by a median 3%, and one in ten by over 14%, and it reversed the order's stability against small turns in 9 of the metals."]}, "run_times": {"this_property": ["r²SCAN+U single point (12 atoms, 108 k-points, spin-polarised, light settings): 14 s on 4 vCPUs (AMD EPYC).", "r²SCAN+U single point with exchange couplings (12 atoms, 500 k-points, spin-polarised): 9.4 min on 8 vCPUs (Intel Xeon).", "UppASD, classical Heisenberg Monte Carlo temperature scan with the model's ground state and spin waves (3 spins and 1,257 couplings per cell, supercells of some thousands of spins): 5.2 min on 2 vCPUs (Intel Xeon).", "Together these used 86 vCPU-minutes."]}}